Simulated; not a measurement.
{"fragment": "cyclo[C(CH3)CH(SiI2)CHCHCH]", "formula": "SiC6H7I2", "face": "ScSi(010)", "about": "Part of a network of reactions for the thermal atomic layer deposition of ScSi on itself. The slab was cut from the crystal at rev-vdW-DF2's lattice (a = 3.975, b = 9.870, c = 3.658 Å), and is 7.6 Å thick, with its lowest 50% of atoms held and Sc and Si outermost. In rev-vdW-DF2 it had the lowest surface energy of 26 endings of 9 low-index faces that aren't polar, each in its smallest cell, at chemical potentials midway between those of the film's equilibria with its two neighbouring solids. In rev-vdW-DF2's tests of this slab with Cl, CO and an adatom, a finer k-mesh than the energies' moved an energy of adsorption by up to 0.01 eV (0.6%), a wider cell (where the site was the same) by 0.007 eV (0.3%), and more held layers by 0.02 eV (1.1%), where the percentages are of those energies' mean size. Its low work function can bring the program's warning of density in the vacuum, but 7.5 Å more vacuum moved the energies of HN(CH₃)₂, CH₃ and Br by at most 0.001 eV (0.1% of their binding).", "method": "Plane-wave PAW DFT. rev-vdW-DF2 made the structures and vibrations, from starts that learned potentials proposed, and r²SCAN+rVV10, optB88-vdW and RPBE are single points on those structures. optB88-vdW is close kin to rev-vdW-DF2, so their agreement shows little, and RPBE has no dispersion, so it binds large fragments too weakly. A star marks what is adsorbed. Each fragment is alone in its cell on a clean face, where a film that grows is crowded and rough. Energies are electronic, with no zero-point energy unless they say so. The slab is Sc32Si32, with its lowest 32 atoms held, in a cell of 1.16 nm² by 25 Å, with a dipole correction. Its k-mesh is 2×2 shifted for structures and 3×3 for energies, which are extrapolated from a Gaussian smearing of 0.2 eV. Each energy had a search for lower electronic states. rev-vdW-DF2's also tested for a magnet, and the other methods have spin only where it found one. Free molecules and solids were relaxed in rev-vdW-DF2 too, in cells and meshes of their own, and each method has one cutoff for them and the slab. Atoms count as bonded within 1.22 times the sum of their covalent radii plus 0.1 Å, and hollows of different stacking aren't told apart. Wavenumbers are with the slab held still, so by the reduced mass the stretch of a bond to one of its atoms is too low, by up to about half where that atom is much the lighter.", "search": "The learned potential PET-MAD relaxed 112 starts, which were made by docking it at random sites. It then tried 96 changes to the lowest. Another learned potential relaxed 144 more starts. DFT relaxed 5 of the proposed structures.", "known_errors": ["Against 9 binding energies of H, O and small molecules on Ru, Rh and Ir, derived from measurements, the mean absolute error was 0.33 eV (29% of the mean size) in rev-vdW-DF2, 0.49 (43%) in r²SCAN+rVV10, 0.33 (29%) in optB88-vdW and 0.29 (25%) in RPBE. In rev-vdW-DF2, all of them were too strong. RPBE's error is mostly that of NH₃ and two alkanes, which it binds too weakly or not at all. In rev-vdW-DF2, 7 differences between them of over 0.2 eV (0.61 on average) were 25% off, and 100% had the right sign. So rev-vdW-DF2 missed our pass mark (0.2 eV and 25%, with differences under 50% off and 85% right in sign). Trends between faces are barely tested. No measured case had a halogen, a precursor or a large ligand, or was on Mo or a compound.", "A random 75 early fragments were searched again, about three times as hard and from another seed. In rev-vdW-DF2 that found a state over 0.1 eV lower (3% of a mean formation energy) in 6 of them, by at most 0.8 eV. The larger ones among them had had about 50 to 65 starts on PET-MAD, where later ones have 112."], "first_starts_that_became_something_else_on_PET-MAD": {"cyclo[C(CH3)CH(Si)CHCHCH]* + 2 I*": 54, "(MeCp)* + 2 I* + Si*": 16, "cyclo[C(CH3)CH(SiI)CHCHCH]* + I*": 5, "[CH3][C]1[CH][CH][CH]2[CH]1[Si]2[I]* + I*": 3, "others": 12}, "formation_energy_eV": {"reaction": "6 CH4(g) + SiH4(g) + 2 HI(g) → cyclo[C(CH3)CH(SiI2)CHCHCH]* + 11.5 H2(g)", "rev-vdW-DF2": 1.96, "r²SCAN+rVV10": 2.8, "optB88-vdW": 1.71, "RPBE": 5.05, "range": "3.34 eV, 116% of their mean size (1.09 eV without RPBE)", "signs": "agree"}, "in_rev-vdW-DF2": {"bonded": "C to 1 Sc (×6); H to 1 Sc; I to 1 Sc (×2)", "bonds_to_the_slab_Å": {"C1–Sc(s)": [2.63], "C5–Sc(s)": [2.49], "C6–Sc(s)": [2.61], "C8–Sc(s)": [2.62], "C10–Sc(s)": [2.48], "C12–Sc(s)": [2.46], "H13–Sc(s)": [2.27], "I15–Sc(s)": [2.97], "I16–Sc(s)": [2.98]}, "own_bonds_Å": {"C1–C5": 1.5, "C5–C6": 1.42, "C6–C8": 1.42, "C8–C10": 1.4, "C5–C12": 1.5, "C10–C12": 1.49, "C12–H13": 1.17, "C12–Si14": 1.98, "Si14–I15": 2.74, "Si14–I16": 2.8}, "bader_charge_e": -1.36, "bader_charges_e": {"C1": -0.06, "C5": -0.17, "C6": -0.12, "C8": -0.1, "C10": -0.2, "C12": -0.66, "Si14": 0.95, "I15": -0.54, "I16": -0.56}, "work_function_eV": {"clean": 2.93, "with_it": 3.54}, "d_band_centre_of_the_bonded_atoms_when_clean_eV": 1.38, "largest_move_of_a_slab_atom_Å": 0.39, "wavenumbers_cm-1": "20 41 50 66 75 80 90 131 145 168 198 210 224 235 280 326 382 435 557 596 667 695 759 812 849 867 924 958 980 1008 1048 1067 1107 1207 1236 1314 1353 1393 1432 1460 1465 2121 2761 2843 2921 3107 3119 3133", "structure_Å": "C1 0.00 0.00 2.58; H2 -0.22 -0.26 3.63; H3 0.37 -0.96 2.15; H4 -0.99 0.30 2.17; C5 0.99 1.12 2.45; C6 0.66 2.48 2.63; H7 -0.36 2.87 2.71; C8 1.84 3.25 2.74; H9 1.88 4.33 2.88; C10 2.95 2.40 2.62; H11 4.00 2.68 2.71; C12 2.48 0.99 2.50; H13 2.92 0.45 1.56; Si14 3.21 -0.11 3.98; I15 5.72 -0.07 2.89; I16 2.65 -2.69 3.04; Sc(s) -0.47 -0.50 0.04; Sc(s) 1.94 2.12 0.38; Sc(s) 4.95 -0.53 0.06; Sc(s) 2.44 -3.18 0.11"}, "doubts": ["Some of these results are doubtful; see the notes after them."], "notes_on_the_results": {"doubts": ["In DFT 2 of its 5 starts didn't stay whole, and the lowest of those became cyclo[C(CH3)CH(Si)CHCHCH]* + 2 I*, so this minimum may be a high and short-lived one, whose energy is no guide to how strongly the face binds it."]}, "run_times": ["a search for a fragment's poses with the learned potential PET-MAD (80 atoms): 690 s on 16 vCPUs (AMD EPYC).", "relaxations with a learned potential, and not DFT (80 atoms): 21 s on one shared H100.", "rev-vdW-DF2 relaxation of a slab, 6 runs (64 to 80 atoms): 66 to 416 s each on 16 vCPUs (AMD EPYC, Intel Xeon).", "rev-vdW-DF2 single point on a slab, with a search for lower electronic states, 3 runs (64 to 80 atoms): 26 to 242 s each on 16 vCPUs (AMD EPYC, Intel Xeon).", "r²SCAN+rVV10 single point on a slab, with a search for lower electronic states, 2 runs (64 to 80 atoms): 99 to 150 s each on 16 vCPUs (AMD EPYC).", "optB88-vdW single point on a slab, with a search for lower electronic states, 2 runs (64 to 80 atoms): 34 to 110 s each on 16 vCPUs (AMD EPYC, Intel Xeon).", "RPBE single point on a slab, with a search for lower electronic states, 2 runs (64 to 80 atoms): 48 to 96 s each on 16 vCPUs (Intel Xeon).", "rev-vdW-DF2 force constants of an adsorbate by finite differences in the DFT code, 3 runs (80 atoms): 330 to 865 s each on 16 vCPUs (AMD EPYC, Intel Xeon)."]}